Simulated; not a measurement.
{"formula": "RbAuI2Br2", "space_group": "P2_1/c", "property": "relaxed structure and formation energy", "method": {"name": "r²SCAN+rVV10", "program": "dft"}, "notes": ["A learned potential took the relaxation's first steps, and DFT finished it. No distortion of lower symmetry was looked for, except any that an order of spins or orbitals brings, so the crystal may be unstable against one.", "The values with spin–orbit coupling rest on a further run, with no atom moved. All the others leave it out.", "The hull is built from a list of measured and predicted phases of these elements, in the same method. Most of those were relaxed by a learned potential and then loosely by DFT, which in a few left the potential's cell as it was.", "In our tests the cohesive energies of 22 transition metals missed by 0.4 eV per atom on average, and a compound carries its elements' errors in proportion.", "The formation energy is relative to bcc Rb, fcc Au, solid I₂ and solid Br₂.", "Our list of phases has no other structure of this formula, so none was compared.", "In our tests on compounds of Rh, Ir, Pd, Pt or Au with oxygen or a halogen, the gap in r²SCAN+rVV10 was typically 30 to 50% narrower than HSE06's, which may itself be too wide.", "With spin–orbit coupling a gap in r²SCAN+rVV10 is usually too narrow, so it needn't be nearer the real one than the gap without."], "values": {"formation_energy_eV_per_atom": -0.758, "energy_above_hull_meV_per_atom": 0, "cohesive_energy_eV_per_atom": 2.51, "band_gap_eV": 1.11, "gap_is_direct": false, "least_direct_gap_eV": 1.2, "density_g_per_cm3": 5.4, "volume_Å3_per_atom": 35.69, "magnetic_order": "none", "formation_energy_with_spin_orbit_eV_per_atom": -0.755, "band_gap_with_spin_orbit_eV": 0.98, "least_direct_gap_with_spin_orbit_eV": 1.1, "dimensions_of_bonding": 3, "is_polar": false, "nearest_neighbours_Å": {"Au–Br": 2.46, "Au–I": 2.66, "Rb–Br": 3.53}, "neighbours": {"Rb": "6 Br (2 at 3.53, 2 at 3.57 and 2 at 3.89 Å) and 4 I (2 at 3.72 and 2 at 3.94 Å) [2 more I at 4.73 Å]", "Au": "2 Br at 2.46 Å and 2 I at 2.66 Å [AuBr₂I₂ square]", "I": "1 Au at 2.66 Å and 2 Rb at 3.72 and 3.94 Å", "Br": "1 Au at 2.46 Å and 3 Rb (1 at 3.53, 1 at 3.57 and 1 at 3.89 Å)"}, "lowest_mixture_of_other_formulas": [{"formula": "RbAuBr3", "space_group": "C2/m", "share_of_atoms": 0.417, "formation_energy_eV_per_atom": -0.961, "structure_is_from": "the Materials Project"}, {"formula": "AuI3", "space_group": "P2_1/c", "share_of_atoms": 0.333, "formation_energy_eV_per_atom": -0.049, "structure_is_by_analogy": true}, {"formula": "RbI2Br", "space_group": "Pnma", "share_of_atoms": 0.167, "formation_energy_eV_per_atom": -1.008, "structure_is_by_analogy": true}, {"formula": "RbBr", "space_group": "Pm-3m", "share_of_atoms": 0.083, "formation_energy_eV_per_atom": -1.985, "structure_is_from": "the Materials Project"}], "energy_above_that_mixture_meV_per_atom": -8}, "structure": {"cell": {"a": 7.464, "b": 6.369, "c": 10.419, "beta": 120.15}, "sites": [["Rb", "2a", 0, 0, 0], ["Au", "2d", 0.5, 0, 0.5], ["I", "4e", 0.4521, 0.1776, 0.8228], ["Br", "4e", 0.1208, 0.5328, 0.8769]], "relaxed_in": "r²SCAN+rVV10", "before_relaxation": {"source": "a calculated one, made by putting other elements into a structure from the Materials Project or the Crystallography Open Database and relaxing it with the learned potential PET-OMat", "space_group": "P2_1/c", "cell": {"a": 7.939, "b": 6.55, "c": 11.184, "beta": 122.39}, "sites": [["Rb", "2a", 0, 0, 0], ["Au", "2d", 0.5, 0, 0.5], ["I", "4e", 0.4564, 0.1976, 0.8244], ["Br", "4e", 0.1324, 0.5274, 0.8765]]}}, "notes_on_the_results": {"notes": ["The RbBr in the mixture lies 3 meV per atom below its usual form, which is in space group Fm-3m (COD 9009737).", "The relaxed crystal is itself among the listed phases, one from our own calculations.", "No moments survive from a start with parallel spins.", "The band gap is indirect, from a point near k = (0.1, 0.37, 0.33) to Γ. The least direct gap lies at a point near k = (0.06, 0.37, −0.27). Here k is in the reciprocal axes of the conventional cell."], "on_the_method": {"known_error": "On compounds with a large volume per atom in our tests, it missed measured formation enthalpies by 0.06 eV per atom and volumes by 1.7% on average. Its competing phases and elements may have used any of our builds. Put on one zero, their energies agreed within 0.13 meV per atom in nine of ten, but about one magnetic run in fifty ended in another state."}}, "run_times": {"relaxation_and_ground_state": ["r²SCAN+rVV10 single point, 2 runs (12 atoms): 9 s (18 k-points) and 31 s (24 k-points, spin-polarised) on 4 vCPUs (Intel Xeon).", "r²SCAN+rVV10 relaxation, 2 runs (12 atoms): 7 s (90 k-points, 2 steps) and 25 s (24 k-points, 8 steps) on 16 vCPUs.", "r²SCAN+rVV10 single point with band energies, 3 runs (12 atoms, 24 k-points): from 5 s (bands at 30 k-points) to 19 s (bands at 74 k-points) on 16 vCPUs, summing to 30 s.", "r²SCAN+rVV10+SOC single point with band energies, 2 runs (12 atoms, 18 k-points): 10 s (with a search for the band edges over many further k-points) and 11 s (bands at 15 k-points) on 16 vCPUs (AMD EPYC).", "Together these used 25 vCPU-minutes."]}}